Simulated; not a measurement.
{"formula": "Ag3VS4", "space_group": "Pmn2_1", "property": "band gap", "method": {"name": "HSE06, without phonons or spin–orbit coupling, but for the values that name the coupling", "program": "dft", "known_error": "In our tests on nine compounds of Cu with an early transition metal, HSE06 was usually too wide, by 0.3 eV on average, and in two such oxides of Ag it was within 0.25."}, "notes": ["Coordinates of k are in the reciprocal axes of the conventional cell."], "structure": {"cell": {"a": 7.736, "b": 6.824, "c": 6.692}, "sites": [["Ag", "2a", 0, 0.1507, 0], ["Ag", "4b", 0.2487, 0.3221, 0.4933], ["V", "2a", 0, 0.8218, 0.5137], ["S", "2a", 0, 0.1193, 0.626], ["S", "2a", 0, 0.8242, 0.1921], ["S", "4b", 0.2309, 0.6716, 0.6204]], "relaxed_in": "r²SCAN", "starting_structure": "a calculated one from the Alexandria database"}, "values": {"band_gap_eV": 1.4, "gap_type": "indirect", "valence_top_at": "zone-boundary point k = (0, 0.5, 0)", "conduction_bottom_at": "zone-boundary point k = (0.5, 0.5, 0.5)", "least_direct_gap_eV": 1.69, "least_direct_gap_at": "zone-boundary point k = (0, 0.5, 0)", "band_gap_with_spin_orbit_eV": 1.39}, "ground_state": {"method": "r²SCAN", "program": "dft", "energy_above_hull_meV_per_atom": 0, "band_gap_eV": 0.82, "magnetic_order": "none"}, "notes_on_the_results": {"notes": ["The gap with spin–orbit coupling is HSE06's, less the 0.01 eV that the coupling takes from the gap in r²SCAN on this structure."]}, "run_times": {"this_property": ["HSE06 single point with band energies (16 atoms, 54 k-points, bands at 7 k-points): 66 s on 16 vCPUs (AMD EPYC).", "r²SCAN+SOC single point with band energies (16 atoms, 48 k-points, with a search for the band edges over many further k-points): 1.8 min on 16 vCPUs (AMD EPYC).", "Together these used 46 vCPU-minutes.", "Of these, the runs added for a study of the band edges with spin–orbit coupling (methods run: r²SCAN+SOC) used 28 vCPU-minutes.", "A calculation may also rest on runs that weren't added for it."]}}